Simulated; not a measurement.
{"formula": "C6H15Cu6NS5", "space_group": "P-1", "property": "spin–orbit splittings at the band edges", "method": {"name": "r²SCAN with spin–orbit coupling", "program": "dft", "known_error": "In our tests on 11 semiconductors with no atom heavier than tellurium, r²SCAN's split-off energies were typically 5% under the measured ones (in Carrier and Wei, arXiv:cond-mat/0403409), while its gaps are usually too narrow, and its spin splittings have had only one test against measurement (Sakano et al., arXiv:1205.3005)."}, "notes": ["The bands, and so the gap, were made self-consistent with spin–orbit coupling, with no atom moved.", "The crystal has an inversion, which with time reversal keeps every level twofold, so no band's spins are split.", "Coordinates of k are in the reciprocal axes of the conventional cell.", "The remaining notes are on the crystal's structure and ground state.", "r²SCAN+rVV10 puts Cu's and Ag's filled d levels too high, so such a compound's gap is typically 0.6 to 1.1 eV too narrow, and can close."], "caution": "The crystal's structure or ground state is in some doubt; see the notes after the results.", "structure": {"cell": {"a": 8.472, "b": 8.785, "c": 12.019, "alpha": 68.52, "beta": 83.57, "gamma": 64.74}, "sites": [["N", "2i", 0.1216, 0.1816, 0.4074], ["H", "2i", 0.2148, 0.3087, 0.6411], ["H", "2i", 0.122, 0.6134, 0.3683], ["H", "2i", 0.1827, 0.7834, 0.3706], ["H", "2i", 0.1496, 0.547, 0.5782], ["H", "2i", 0.2722, 0.6713, 0.2649], ["H", "2i", 0.2551, 0.8842, 0.0574], ["H", "2i", 0.3709, 0.3986, 0.6312], ["H", "2i", 0.3673, 0.8599, 0.9266], ["H", "2i", 0.3781, 0.9535, 0.3247], ["H", "2i", 0.4087, 0.2387, 0.4656], ["H", "2i", 0.3837, 0.7574, 0.5268], ["H", "2i", 0.429, 0.4473, 0.4077], ["H", "2i", 0.4642, 0.6976, 0.0696], ["H", "2i", 0.5852, 0.1513, 0.7846], ["H", "2i", 0.4567, 1.0389, 0.7798], ["Cu", "2i", 0.013, 0.1454, 0.1141], ["Cu", "2i", -0.002, 0.3172, 0.88], ["Cu", "2i", 0.0578, 0.3122, 0.2394], ["Cu", "2i", 0.2137, 0.9828, 0.675], ["Cu", "2i", 0.2671, 0.6233, 0.8228], ["Cu", "2i", 0.3142, 0.3875, 0.1483], ["C", "2i", 0.1572, 0.7234, 0.3137], ["C", "2i", 0.2345, 0.4216, 0.6452], ["C", "2i", 0.1559, 0.104, 0.5099], ["C", "2i", 0.3413, 0.7875, 0.0166], ["C", "2i", 0.4135, 0.9618, 0.2334], ["C", "2i", 0.4937, 0.3049, 0.4207], ["S", "2i", 0.0249, 0.108, 0.7936], ["S", "2i", 0.1841, 0.4345, 0.7942], ["S", "2i", 0.232, 0.6543, 0.0052], ["S", "2i", 0.2582, 0.1708, 0.127], ["S", "2i", 0.4554, 0.7276, 0.723]], "relaxed_in": "r²SCAN+rVV10", "starting_structure": "a measured one from the Crystallography Open Database"}, "values": {"r²SCAN_gap_without_the_coupling_eV": 1.55, "r²SCAN_gap_with_the_coupling_eV": 1.54, "valence_top_at": "zone-boundary point k = (0.5, 0.5, 0)", "conduction_bottom_at": "zone-boundary point k = (0.5, 0, 0)", "valence_spin_splitting_meV": 0, "valence_spin_splitting_coefficient_α_eV_Å": 0, "conduction_spin_splitting_meV": 0, "conduction_spin_splitting_coefficient_α_eV_Å": 0}, "ground_state": {"method": "r²SCAN+rVV10", "program": "dft", "energy_above_hull_meV_per_atom": 142, "magnetic_order": "none"}, "notes_on_the_results": {"notes": ["Without the coupling, neither edge is a threefold level that lies clear of the other bands, so no split-off energy is given.", "The remaining notes are on the crystal's structure and ground state.", "The crystal's relaxation moved far from the starting structure.", "Its volume ends 7% smaller than in the measured structure from which it began."]}, "run_times": {"this_property": ["r²SCAN single point, 2 runs (66 atoms): 9 s (18 k-points) and 20 s (60 k-points) on 16 vCPUs (AMD EPYC).", "r²SCAN single point with band energies, 3 runs (66 atoms, 18 k-points): from 18 s (bands at 15 k-points) to 61 s (bands at 95 k-points) on 16 vCPUs (AMD EPYC), summing to 2.0 min.", "r²SCAN+SOC single point with band energies (66 atoms, 18 k-points, with a search for the band edges over many further k-points): 48 s on 16 vCPUs (AMD EPYC).", "Together these used 52 vCPU-minutes."]}}